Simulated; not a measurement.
{"formula": "Ag2SiTe2Se", "space_group": "Cmc2_1", "property": "Seebeck coefficient against doping and temperature", "of": {"carriers": "holes"}, "method": {"name": "Boltzmann equation at a constant relaxation time, on HSE06's bands with spin–orbit coupling, as our own script fitted them to its levels and r²SCAN's", "program": "The DFT code and BoltzTraP2 26.3.1", "known_error": "In our tests on 16 doped crystals with gaps under 1 eV in r²SCAN, it missed 66 measured coefficients by 20 μV/K in the median, and nine in ten by under 70."}, "notes": ["BoltzTraP2 interpolated the bands from 156 k-points that symmetry leaves distinct, and misses further points near the edges by about 2 meV.", "Each mass is that of one parabolic band with as many holes and the same conductivity or Seebeck coefficient.", "The values without an axis are for grains of all orientations side by side.", "While one sign of carrier conducts, the coefficient depends on how the relaxation time changes with energy, and not on its length. The second set of values has scattering in proportion to the density of states, which in doped crystals missed measurements by more, nearly always falling short, and sometimes had the wrong sign.", "Doping only moves the Fermi level in the static crystal's bands, which is crude at 10²¹ per cm³. Phonon drag and polarons are left out, and whether the crystal can be so doped or so heated isn't calculated.", "The remaining notes are on the crystal's structure and ground state.", "r²SCAN+rVV10 puts Cu's and Ag's filled d levels too high, so such a compound's gap is typically 0.6 to 1.1 eV too narrow, and can close."], "caution": "Some of these results are doubtful; see the notes after them.", "structure": {"cell": {"a": 13.035, "b": 7.463, "c": 6.873}, "sites": [["Ag", "8b", 0.1475, 0.1585, 0], ["Si", "4a", 0, 0.355, 0.4885], ["Te", "8b", 0.1591, 0.1973, 0.3965], ["Se", "4a", 0, 0.3593, 0.8442]], "relaxed_in": "r²SCAN+rVV10", "starting_structure": "a calculated one from the Alexandria database"}, "values": {"net_doping_per_cm3": [1e+18, 1e+19, 1e+20, 1e+21], "seebeck_coefficient_microvolt_per_K": {"300 K": [493, 299, 130, 44], "600 K": [596, 399, 212, 83], "900 K": [634, 462, 270, 111]}, "seebeck_coefficient_with_scattering_by_density_of_states_microvolt_per_K": {"300 K": [419, 230, 86, 11], "600 K": [526, 330, 150, 22], "900 K": [329, 384, 197, 41]}, "seebeck_coefficient_by_axis_microvolt_per_K": {"a": {"300 K": [491, 296, 123, 25], "600 K": [579, 382, 191, 59], "900 K": [622, 435, 242, 88]}, "b": {"300 K": [496, 305, 152, 52], "600 K": [628, 431, 246, 88], "900 K": [660, 490, 296, 115]}, "c": {"300 K": [498, 304, 135, 61], "600 K": [616, 419, 234, 108], "900 K": [636, 491, 300, 135]}}, "conductivity_over_relaxation_time_1e18_per_ohm_m_s": {"300 K": [0.035, 0.35, 3.2, 24], "600 K": [0.031, 0.3, 2.9, 23], "900 K": [0.028, 0.27, 2.6, 21]}, "conductivity_over_relaxation_time_by_axis_1e18_per_ohm_m_s": {"a": {"300 K": [0.066, 0.65, 5.9, 29], "600 K": [0.053, 0.53, 4.9, 28], "900 K": [0.043, 0.42, 4.0, 25]}, "b": {"300 K": [0.016, 0.16, 1.5, 20], "600 K": [0.016, 0.16, 1.7, 19], "900 K": [0.017, 0.17, 1.7, 16]}, "c": {"300 K": [0.023, 0.23, 2.2, 24], "600 K": [0.022, 0.22, 2.2, 24], "900 K": [0.023, 0.22, 2.2, 22]}}, "undoped_seebeck_coefficient_microvolt_per_K": {"600 K": -572, "900 K": -288}, "undoped_seebeck_coefficient_with_scattering_by_density_of_states_microvolt_per_K": {"600 K": -865, "900 K": -574}, "undoped_seebeck_coefficient_by_axis_microvolt_per_K": {"a": {"600 K": -181, "900 K": 16}, "b": {"600 K": -625, "900 K": -298}, "c": {"600 K": -780, "900 K": -475}}, "undoped_conductivity_over_relaxation_time_1e18_per_ohm_m_s": {"600 K": 0.00016, "900 K": 0.0078}, "undoped_conductivity_over_relaxation_time_by_axis_1e18_per_ohm_m_s": {"a": {"600 K": 0.00015, "900 K": 0.0071}, "b": {"600 K": 0.0001, "900 K": 0.0049}, "c": {"600 K": 0.00025, "900 K": 0.011}}, "undoped_carriers_of_each_sign_per_cm3": {"600 K": 1000000000000000.0, "900 K": 7.8e+16}, "fermi_level_below_the_valence_band_top_eV": {"300 K": [-0.08, -0.02, 0.07, 0.28], "600 K": [-0.22, -0.1, 0.03, 0.26], "900 K": [-0.4, -0.22, -0.03, 0.24]}, "conductivity_mass_in_electron_masses": {"300 K": [0.8, 0.81, 0.88, 1.2], "600 K": [0.92, 0.93, 0.97, 1.2], "900 K": [1.0, 1.0, 1.1, 1.3]}, "seebeck_mass_in_electron_masses": {"300 K": [1.0, 1.0, 1.1, 1.5], "600 K": [1.1, 1.1, 1.2, 1.5], "900 K": [1.2, 1.2, 1.2, 1.4]}, "highest_power_factor_over_relaxation_time_1e10_W_per_m_K2_s": {"300 K": 5.4, "600 K": 16, "900 K": 28}, "doping_at_that_power_factor_per_cm3": {"300 K": 9e+19, "600 K": 7e+20, "900 K": 6e+20}, "seebeck_coefficient_at_that_power_factor_microvolt_per_K": {"300 K": 135, "600 K": 95, "900 K": 141}, "with_a_coefficient_of_at_least_100_microvolt_per_K": {"highest_power_factor_over_relaxation_time_1e10_W_per_m_K2_s": {"600 K": 16}, "doping_at_that_power_factor_per_cm3": {"600 K": 7e+20}, "seebeck_coefficient_at_that_power_factor_microvolt_per_K": {"600 K": 100}}, "gap_of_these_bands_eV": 1.03}, "ground_state": {"method": "r²SCAN+rVV10", "program": "dft", "energy_above_hull_meV_per_atom": 69, "magnetic_order": "none"}, "notes_on_the_results": {"notes": ["The bands are r²SCAN's, corrected by a fit to HSE06's own levels at 38 k-points. Near the edges the fit misses a point that is left out of it by about 3 meV, on average.", "The bands have a gap of 1.03 eV, against a gap of 0.62 eV in r²SCAN with spin–orbit coupling.", "Within 0.3 eV of their top, the valence bands have maxima at a point near k = (1, 0.17, 0) (2 valleys, in one spin–orbit branch) and at the zone-boundary point k = (1, 0, 0) (one valley, in one spin–orbit branch, 0.03 eV lower). Here k is in the reciprocal axes of the conventional cell. Valleys with a barrier of under 15 meV between them count as one. Where the coupling parts the spins, a valley that is named for a point may lie beside it.", "The undoped crystal's own electrons and holes change the coefficient by 10 μV/K or more up to 10¹⁸ per cm³ at 900 K, and the second set's often at heavier doping and lower temperature too. Those values hang on the gap, and on giving electrons and holes the same relaxation time.", "The undoped values hang on the gap, and the coefficient above all on the assumption that electrons and holes have the same relaxation time. At 600 and 900 K they hold only for a perfect crystal, since a real one's defects can outnumber so few carriers. At 600 K the coefficient can be tens of μV/K off, since the sums count no state over 18 kT from the Fermi level. At 300 K the gap is too wide for the sums to give them.", "The highest power factor is sought among the dopings of 10¹⁷ to 10²¹ per cm³ that give the coefficient the carriers' own sign, and leave the Fermi level within 0.5 eV of the gap. At 600 K its coefficient is under 100 μV/K in size, so the carriers' own conduction of heat would leave a poor thermoelectric."]}, "run_times": {"this_property": ["r²SCAN single point, 2 runs (12 atoms): 16 s (36 k-points) and 29 s (120 k-points) on 4 vCPUs (AMD EPYC).", "r²SCAN single point with band energies (12 atoms, 72 k-points, bands at 86 k-points): 23 s on 16 vCPUs (AMD EPYC).", "r²SCAN single point with band energies (12 atoms, 72 k-points, bands at 22 k-points): 28 s on 4 vCPUs (AMD EPYC).", "r²SCAN+SOC single point with band energies, 7 runs (12 atoms, 72 k-points): from 28 s (bands at 12 k-points) to 58 s (bands at 48 k-points) on 16 vCPUs, summing to 5.1 min.", "Gaussian-process model of a hybrid's correction to the bands, 3 runs: 1 to 2 s each on 4 vCPUs (AMD EPYC), summing to 5 s.", "HSE06+SOC single point with band energies, 5 runs (12 atoms, 3×3×3 k-mesh, bands at 6 k-points, light settings): 85 s to 2.3 min each on 32 vCPUs (AMD EPYC), summing to 8.7 min.", "BoltzTraP2, band interpolation and Boltzmann transport (12 atoms, 14 bands, 156 irreducible k-points): 8 s on 4 vCPUs (AMD EPYC).", "BoltzTraP2, band interpolation and search for valleys (12 atoms, 14 bands, 156 irreducible k-points): 6 s on 4 vCPUs (AMD EPYC).", "Together these used 6.2 vCPU-hours."]}}